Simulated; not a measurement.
{"formula": "NbOF3", "space_group": "Cmcm", "property": "point defect", "of": {"defect": "F vacancy", "site": ["F", "8g", 0.224, 0.2902, 0.25]}, "method": {"name": "DD-RSH-CAM supercell at one k-point, with the atoms held where r²SCAN+rVV10 left them after a search in PBEsol, and corrected for its size", "program": "VASP 6.6.1, with our DFT code for the band gap and the permittivities, and pydefect 0.10.1 for the correction", "known_error": "Seven anion vacancies' levels were 0.2 eV from measured ones on average."}, "notes": ["The remaining notes are on the crystal's structure and ground state.", "In a wide-gap oxide of Ti, V, Nb, Ta, Mo or W, the gap in r²SCAN+rVV10 is typically 0 to 15% below the measured edge of absorption, by our tests."], "caution": "Some of these results are doubtful; see the notes after them.", "values": {"host_band_gap_eV": 5.86, "stable_charges": [1, 0], "further_charges_may_be_stable": true, "transition_levels": [{"charges": "+1/0", "above_valence_band_eV": 5.24, "below_conduction_band_eV": 0.61}]}, "structure": {"cell": {"a": 8.184, "b": 5.575, "c": 5.615}, "sites": [["Nb", "4c", 0, 0.2236, 0.25], ["O", "4a", 0, 0, 0], ["F", "4b", 0, 0.5, 0], ["F", "8g", 0.224, 0.2902, 0.25]], "relaxed_in": "r²SCAN+rVV10", "starting_structure": "a calculated one from the Open Quantum Materials Database"}, "ground_state": {"method": "r²SCAN+rVV10", "program": "our DFT code", "energy_above_hull_meV_per_atom": 0, "magnetic_order": "none"}, "notes_on_the_results": {"notes": ["Charges from +1 to −1 were calculated, in a supercell of 80 atoms whose images lie 11.1 Å apart. There, at one mean-value k-point, away from Γ, VASP relaxed five defect structures with PBEsol, and then, with r²SCAN+rVV10, the best at each charge that the defect held. A relaxation stops, often at its first step in the second functional, once it is predicted to gain under 4 meV more in the first or 8 meV in the second, and that gain is counted. One that runs out of steps may have up to 50 meV left. The size correction (after Kumagai and Oba) uses a static permittivity of 5 to 161 by axis. Of two sites it is on the one that is lowest at a charge of +1, by 0.28 eV in PBEsol. Its other charges were started only there, and on another site its levels may differ.", "VASP then ran DD-RSH-CAM on two of the defect's structures and on the perfect cell, with the atoms held. Those are the states that were stable in r²SCAN or might become so, and the hybrid hasn't tested any other charge. The valence-band top is the perfect cell's highest level, moved by r²SCAN's step from its k-point to the true top, and the gap of 5.9 eV is DD-RSH-CAM's by our DFT code. DD-RSH-CAM's share of exact exchange falls from 100% at short range to 29% at long range, which is the inverse of the crystal's electronic permittivity, and is half way between at 0.4 Å. Where a band edge is made of d levels whose shell isn't full, DD-RSH-CAM's gap can be far too wide: by 1 to 3 eV in the monoxides from MnO to NiO (Liu et al., 2020, J. Phys.: Condens. Matter 32, 015502). In our tests it is 0.7 eV too wide in TiO₂, whose shell is empty, and in LiCoO₂, whose cobalt has no moment, it is 6.5 eV where HSE06 gives 4.2.", "As the Fermi level rises through the gap, the defect's charge goes from +1 to 0. (+1/0) lies 5.24 eV above the valence-band top and 0.61 eV below the conduction-band bottom. No negative state was found to be stable in the gap (but no starting structure put a second electron into the first one's distortion).", "Counting from the valence-band top, the study from r²SCAN+rVV10's energies, in HSE06's gap of 4.0 eV, has (+1/0) at 3.78 eV. That puts (+1/0) 0.27 eV below HSE06's conduction-band bottom. That study's energy at a charge of 0 isn't plain r²SCAN's, whose self-interaction tends to spread a carrier. The trapped electron's energy is taken from its orbital, as calculated in the same structure without that carrier.", "At a charge of +1, its nearest Nb (at first 1.87 Å away) moves about 0.45 Å outwards. At a charge of 0, with one unpaired electron and 53% of the atoms' spin on one Nb, its nearest Nb (at first 1.87 Å away) moves about 0.5 Å outwards.", "At a charge of 0, DD-RSH-CAM leaves a force of 1.2 eV/Å, net of any in the perfect cell, on an atom, so that state might gain up to some tenths of an eV by relaxing."]}, "run_times": {"this_property": ["Our DFT code, r²SCAN DFPT permittivity and Born charges with their ground state (10 atoms, 72 k-points, further k-points of its own for the field's response): 26 s on 16 vCPUs (AMD EPYC).", "Our DFT code, RPA@r²SCAN dielectric matrix at one q-point with its ground state (10 atoms, 4 k-points, 1,150 empty bands, 150 eV screening cutoff): 10 s on 16 vCPUs (AMD EPYC).", "Our DFT code, DD-RSH-CAM single point (10 atoms, 48 k-points): 18 s on 16 vCPUs (AMD EPYC).", "Our DFT code, r²SCAN single point, 2 runs (10 atoms): 5 s (72 k-points) and 8 s (300 k-points) on 4 vCPUs (AMD EPYC).", "Our DFT code, r²SCAN single point with band energies, 2 runs (10 atoms, 72 k-points): 7 s (bands at 4 k-points) and 9 s (bands at 92 k-points) on 4 vCPUs (AMD EPYC).", "Our DFT code, HSE06 single point (10 atoms, 48 k-points): 16 s on 16 vCPUs (AMD EPYC).", "Our DFT code, r²SCAN single point with band energies (10 atoms, 180 k-points, bands at 4 k-points): 6 s on 4 vCPUs (AMD EPYC).", "Our DFT code, r²SCAN DFPT Γ-point phonons, permittivity and Born charges with their ground state (10 atoms, 72 k-points, further k-points of its own for the field's response): 31 s on 16 vCPUs (AMD EPYC).", "pydefect, finite-size charge corrections, 8 runs: 2 to 3 s each on 4 vCPUs, summing to 19 s.", "Its runs, timed or not, include those on the perfect crystal, and the semilocal search for the defect's structures."]}}